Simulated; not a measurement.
{"material": "Al₀.₆₈₇₅Ga₀.₃₁₂₅As/ZnSe on Ge(110)", "family": "junctions between semiconductors of different families", "design": {"substrate": "Ge", "face": "110", "first": "Al0.6875Ga0.3125As", "second": "ZnSe"}, "junction": "Al₀.₆₈₇₅Ga₀.₃₁₂₅As/ZnSe on Ge(110)", "substrate": "Ge", "face": "110", "method": "VASP. Each layer is strained to the substrate's lattice and relaxed in r²SCAN+rVV10. Its band edges are HSE06's, plus the shift that spin–orbit coupling gives the valence edge in r²SCAN. A superlattice of the two, relaxed in r²SCAN, lines them up. An alloy's conduction edge is the centre of its lowest unfolded valley. Its valence edge comes from the centre of its cell's three top levels, split again by the standard three-band formula, with its parents' calculated splitting under this strain and the cell's own strength of spin–orbit coupling.", "check_against_measurements": {"summary": "Against 14 measured junctions between families, the barrier for holes missed by 0.38 eV on average and by up to 0.75. Ten have germanium or its tin alloy as one side, six of them from one laboratory, and all ten steps came out too large in size. Only two join a III–V to a II–VI, and both came out about 0.2 eV too small. The other two, with silicon and copper chloride, came out 0.6 eV too small, and silicon-rich layers were left out of these rules after that was seen. Ten were measured on (001), where the offset depends on the interface's make-up, and all were calculated on (110). Barriers for electrons missed by 0.34 on average, their changes were no better than predicting none, and the gaps weren't scored.", "properties": {"barrier for holes": {"bar": "missed, with values 0.38 eV off on average against a bar of 0.34, though its error in a change is 0.17 where predicting no change has 0.49", "least_change_taken_as_resolved": "0.65 eV"}}, "failed": {"barrier for electrons": "an error in a change of 0.34 eV, against a bar of 0.17 and 0.33 for predicting no change"}}, "limits": "The atoms are at rest and the interfaces abrupt. Each layer is taken as coherent and uniform, whether or not it could be grown so. This method's gaps are mostly too small, by up to about 0.3 eV in cubic III–V compounds, 0.5 in cubic II–VI ones and 0.9 in ZnO, so it can close a narrow gap that is really open. Real interfaces between families mix and dope each other, which is left out. Against the centre of the top levels in cells of 256 atoms, in r²SCAN without spin–orbit coupling, an alloy's valence edge was mostly within 0.04 eV, but up to 0.12 too low in alloys of very unlike anions, whose highest, partly localised level lay up to 0.18 above it. The small cell also mixes the valleys, so the conduction edge can lie 0.3 eV above the cell's lowest level, and is then uncertain by about 0.1.", "definition": "A barrier is the step in energy that a carrier meets in passing from the first layer into the second, as the mean of the superlattice's two interfaces. For electrons it is the second layer's conduction edge less the first's, and for holes the first layer's valence edge less the second's.", "barriers_eV": {"HSE06": {"electrons": -0.293, "holes": 0.69}, "HSE06 with spin–orbit coupling": {"electrons": -0.293, "holes": 0.664}}, "alignment_as_calculated": "of type II, with electrons in the second layer and holes in the first, whose edges lie 1.66 eV apart, though its smaller barrier is near enough to zero for the method's error to change the type", "first_layer": {"material": "Al0.6875Ga0.3125As", "cell": "one special quasirandom structure of 32 atoms", "unstrained_a_by_Vegards_law_A": 5.661, "mean_strain_in_plane_percent": -0.19, "strain_along_growth_axis_percent": 0.14, "mean_tensile_stress_in_plane_GPa": -0.4, "mean_bond_lengths_A": {"Al–As": 2.449, "Ga–As": 2.45}, "band_gap_eV": {"HSE06": 2.045, "HSE06 with spin–orbit coupling": 1.948}, "HSE06_valleys_above_conduction_edge_eV": {"X": [0.01, 0.01, 0.0], "Δ": [0.11, 0.11, 0.09], "Γ": [0.34], "L": [0.45, 0.45, 0.44, 0.42]}, "splitting_of_top_two_valence_bands_from_its_parents_under_this_strain_eV": 0.016, "small_cells_own_highest_level_above_the_valence_edge_eV": -0.001, "structure_before_relaxing": {"cell_A": [[7.99, 0.0, 0.0], [0.0, 11.3, 0.0], [0.0, 0.0, 8.015]], "symbols": ["Al", "As", "Al", "As", "Ga", "As", "Al", "As", "Al", "As", "Al", "As", "Al", "As", "Ga", "As", "Al", "As", "Al", "As", "Al", "As", "Al", "As", "Al", "As", "Ga", "As", "Ga", "As", "Ga", "As"], "positions_A": [[0.0, 0.0, 1.002], [0.0, 1.412, 3.006], [1.998, 2.825, 3.006], [1.998, 4.238, 1.002], [0.0, 0.0, 5.01], [0.0, 1.412, 7.013], [1.998, 2.825, 7.013], [1.998, 4.238, 5.01], [0.0, 5.65, 1.002], [0.0, 7.062, 3.006], [1.998, 8.475, 3.006], [1.998, 9.888, 1.002], [0.0, 5.65, 5.01], [0.0, 7.062, 7.013], [1.998, 8.475, 7.013], [1.998, 9.888, 5.01], [3.995, 0.0, 1.002], [3.995, 1.412, 3.006], [5.993, 2.825, 3.006], [5.993, 4.238, 1.002], [3.995, 0.0, 5.01], [3.995, 1.412, 7.013], [5.993, 2.825, 7.013], [5.993, 4.238, 5.01], [3.995, 5.65, 1.002], [3.995, 7.062, 3.006], [5.993, 8.475, 3.006], [5.993, 9.888, 1.002], [3.995, 5.65, 5.01], [3.995, 7.062, 7.013], [5.993, 8.475, 7.013], [5.993, 9.888, 5.01]]}, "structure_after_relaxing": {"cell_A": [[7.99, 0.0, 0.0], [0.0, 11.3, 0.0], [0.0, 0.0, 8.017]], "symbols": ["Al", "As", "Al", "As", "Ga", "As", "Al", "As", "Al", "As", "Al", "As", "Al", "As", "Ga", "As", "Al", "As", "Al", "As", "Al", "As", "Al", "As", "Al", "As", "Ga", "As", "Ga", "As", "Ga", "As"], "positions_A": [[0.001, -0.004, 1.0], [0.0, 1.411, 3.005], [1.999, 2.826, 3.008], [1.996, 4.237, 1.002], [-0.0, -0.004, 5.013], [-0.001, 1.413, 7.016], [1.999, 2.827, 7.014], [1.995, 4.238, 5.011], [-0.002, 5.654, 1.003], [0.002, 7.06, 3.006], [1.995, 8.477, 3.007], [1.999, 9.885, 1.003], [-0.002, 5.657, 5.009], [0.0, 7.059, 7.015], [1.996, 8.478, 7.012], [2.0, 9.887, 5.008], [3.995, -0.002, 1.0], [3.995, 1.409, 3.006], [5.991, 2.826, 3.008], [5.995, 4.235, 1.001], [3.994, 0.004, 5.013], [3.996, 1.411, 7.016], [5.991, 2.826, 7.013], [5.995, 4.236, 5.011], [3.997, 5.649, 1.004], [3.993, 7.063, 3.005], [5.994, 8.475, 3.008], [5.992, 9.887, 1.002], [3.997, 5.656, 5.011], [3.996, 7.061, 7.017], [5.995, 8.476, 7.013], [5.989, 9.888, 5.011]]}}, "second_layer": {"material": "ZnSe", "cell": "four atoms", "unstrained_a_by_Vegards_law_A": 5.647, "mean_strain_in_plane_percent": 0.05, "strain_along_growth_axis_percent": -0.03, "mean_tensile_stress_in_plane_GPa": 0.1, "mean_bond_lengths_A": {"Zn–Se": 2.446}, "band_gap_eV": {"HSE06": 2.442, "HSE06 with spin–orbit coupling": 2.319}, "HSE06_valleys_above_conduction_edge_eV": {"Γ": [0.0], "L": [1.22, 1.22, 1.22, 1.22], "X": [1.38, 1.38, 1.39], "Δ": [1.51, 1.51, 1.51]}, "r2SCAN_splitting_of_top_two_valence_bands_eV": 0.002, "structure_before_relaxing": {"cell_A": [[3.995, 0.0, 0.0], [0.0, 5.65, 0.0], [0.0, 0.0, 3.992]], "symbols": ["Zn", "Se", "Zn", "Se"], "positions_A": [[0.0, 0.0, 0.998], [0.0, 1.412, 2.994], [1.998, 2.825, 2.994], [1.998, 4.238, 0.998]]}, "structure_after_relaxing": {"cell_A": [[3.995, 0.0, 0.0], [0.0, 5.65, 0.0], [0.0, 0.0, 3.992]], "symbols": ["Zn", "Se", "Zn", "Se"], "positions_A": [[0.0, 0.0, 0.998], [0.0, 1.412, 2.994], [1.998, 2.825, 2.994], [1.998, 4.238, 0.998]]}}, "superlattice_before_relaxing": {"cell_A": [[7.99, 0.0, 0.0], [0.0, 11.3, 0.0], [0.0, 0.0, 32.001]], "symbols": ["Al", "As", "Al", "As", "Ga", "As", "Al", "As", "Al", "As", "Al", "As", "Al", "As", "Ga", "As", "Al", "As", "Al", "As", "Al", "As", "Al", "As", "Al", "As", "Ga", "As", "Ga", "As", "Ga", "As", "Al", "As", "Al", "As", "Ga", "As", "Al", "As", "Al", "As", "Al", "As", "Al", "As", "Ga", "As", "Al", "As", "Al", "As", "Al", "As", "Al", "As", "Al", "As", "Ga", "As", "Ga", "As", "Ga", "As", "Zn", "Se", "Zn", "Se", "Zn", "Se", "Zn", "Se", "Zn", "Se", "Zn", "Se", "Zn", "Se", "Zn", "Se", "Zn", "Se", "Zn", "Se", "Zn", "Se", "Zn", "Se", "Zn", "Se", "Zn", "Se", "Zn", "Se", "Zn", "Se", "Zn", "Se", "Zn", "Se", "Zn", "Se", "Zn", "Se", "Zn", "Se", "Zn", "Se", "Zn", "Se", "Zn", "Se", "Zn", "Se", "Zn", "Se", "Zn", "Se", "Zn", "Se", "Zn", "Se", "Zn", "Se", "Zn", "Se", "Zn", "Se"], "positions_A": [[0.001, 11.296, 1.0], [0.0, 1.411, 3.005], [1.999, 2.826, 3.008], [1.996, 4.237, 1.002], [7.99, 11.296, 5.013], [7.99, 1.413, 7.016], [1.999, 2.827, 7.014], [1.995, 4.238, 5.011], [7.989, 5.654, 1.003], [0.002, 7.06, 3.006], [1.995, 8.477, 3.007], [1.999, 9.885, 1.003], [7.989, 5.657, 5.009], [0.0, 7.059, 7.015], [1.996, 8.478, 7.012], [2.0, 9.887, 5.008], [3.995, 11.298, 1.0], [3.995, 1.409, 3.006], [5.991, 2.826, 3.008], [5.995, 4.235, 1.001], [3.994, 0.004, 5.013], [3.996, 1.411, 7.016], [5.991, 2.826, 7.013], [5.995, 4.236, 5.011], [3.997, 5.649, 1.004], [3.993, 7.063, 3.005], [5.994, 8.475, 3.008], [5.992, 9.887, 1.002], [3.997, 5.656, 5.011], [3.996, 7.061, 7.017], [5.995, 8.476, 7.013], [5.989, 9.888, 5.011], [0.001, 11.296, 9.017], [0.0, 1.411, 11.022], [1.999, 2.826, 11.025], [1.996, 4.237, 9.02], [7.99, 11.296, 13.03], [7.99, 1.413, 15.033], [1.999, 2.827, 15.031], [1.995, 4.238, 13.028], [7.989, 5.654, 9.02], [0.002, 7.06, 11.023], [1.995, 8.477, 11.024], [1.999, 9.885, 9.02], [7.989, 5.657, 13.026], [0.0, 7.059, 15.032], [1.996, 8.478, 15.029], [2.0, 9.887, 13.025], [3.995, 11.298, 9.017], [3.995, 1.409, 11.023], [5.991, 2.826, 11.025], [5.995, 4.235, 9.018], [3.994, 0.004, 13.03], [3.996, 1.411, 15.033], [5.991, 2.826, 15.03], [5.995, 4.236, 13.028], [3.997, 5.649, 9.021], [3.993, 7.063, 11.022], [5.994, 8.475, 11.025], [5.992, 9.887, 9.019], [3.997, 5.656, 13.028], [3.996, 7.061, 15.034], [5.995, 8.476, 15.03], [5.989, 9.888, 13.028], [7.99, 0.0, 17.032], [7.99, 1.412, 19.028], [1.998, 2.825, 19.028], [1.998, 4.238, 17.032], [7.99, 0.0, 21.024], [7.99, 1.412, 23.02], [1.998, 2.825, 23.02], [1.998, 4.238, 21.024], [7.99, 0.0, 25.015], [7.99, 1.412, 27.011], [1.998, 2.825, 27.011], [1.998, 4.238, 25.015], [7.99, 0.0, 29.007], [7.99, 1.412, 31.003], [1.998, 2.825, 31.003], [1.998, 4.238, 29.007], [7.99, 5.65, 17.032], [7.99, 7.062, 19.028], [1.998, 8.475, 19.028], [1.998, 9.888, 17.032], [7.99, 5.65, 21.024], [7.99, 7.062, 23.02], [1.998, 8.475, 23.02], [1.998, 9.888, 21.024], [7.99, 5.65, 25.015], [7.99, 7.062, 27.011], [1.998, 8.475, 27.011], [1.998, 9.888, 25.015], [7.99, 5.65, 29.007], [7.99, 7.062, 31.003], [1.998, 8.475, 31.003], [1.998, 9.888, 29.007], [3.995, 0.0, 17.032], [3.995, 1.412, 19.028], [5.993, 2.825, 19.028], [5.993, 4.238, 17.032], [3.995, 0.0, 21.024], [3.995, 1.412, 23.02], [5.993, 2.825, 23.02], [5.993, 4.238, 21.024], [3.995, 0.0, 25.015], [3.995, 1.412, 27.011], [5.993, 2.825, 27.011], [5.993, 4.238, 25.015], [3.995, 0.0, 29.007], [3.995, 1.412, 31.003], [5.993, 2.825, 31.003], [5.993, 4.238, 29.007], [3.995, 5.65, 17.032], [3.995, 7.062, 19.028], [5.993, 8.475, 19.028], [5.993, 9.888, 17.032], [3.995, 5.65, 21.024], [3.995, 7.062, 23.02], [5.993, 8.475, 23.02], [5.993, 9.888, 21.024], [3.995, 5.65, 25.015], [3.995, 7.062, 27.011], [5.993, 8.475, 27.011], [5.993, 9.888, 25.015], [3.995, 5.65, 29.007], [3.995, 7.062, 31.003], [5.993, 8.475, 31.003], [5.993, 9.888, 29.007]]}, "superlattice_after_relaxing": {"cell_A": [[7.99, 0.0, 0.0], [0.0, 11.3, 0.0], [0.0, 0.0, 32.001]], "symbols": ["Al", "As", "Al", "As", "Ga", "As", "Al", "As", "Al", "As", "Al", "As", "Al", "As", "Ga", "As", "Al", "As", "Al", "As", "Al", "As", "Al", "As", "Al", "As", "Ga", "As", "Ga", "As", "Ga", "As", "Al", "As", "Al", "As", "Ga", "As", "Al", "As", "Al", "As", "Al", "As", "Al", "As", "Ga", "As", "Al", "As", "Al", "As", "Al", "As", "Al", "As", "Al", "As", "Ga", "As", "Ga", "As", "Ga", "As", "Zn", "Se", "Zn", "Se", "Zn", "Se", "Zn", "Se", "Zn", "Se", "Zn", "Se", "Zn", "Se", "Zn", "Se", "Zn", "Se", "Zn", "Se", "Zn", "Se", "Zn", "Se", "Zn", "Se", "Zn", "Se", "Zn", "Se", "Zn", "Se", "Zn", "Se", "Zn", "Se", "Zn", "Se", "Zn", "Se", "Zn", "Se", "Zn", "Se", "Zn", "Se", "Zn", "Se", "Zn", "Se", "Zn", "Se", "Zn", "Se", "Zn", "Se", "Zn", "Se", "Zn", "Se", "Zn", "Se", "Zn", "Se"], "positions_A": [[0.0, 11.316, 1.058], [-0.0, 1.49, 3.009], [1.999, 2.905, 3.02], [1.997, 4.287, 1.012], [7.99, 11.368, 5.017], [7.989, 1.486, 7.018], [1.999, 2.898, 7.025], [1.994, 4.308, 5.026], [7.989, 5.668, 1.048], [0.002, 7.137, 3.002], [1.995, 8.557, 3.018], [1.998, 9.937, 1.011], [7.989, 5.729, 5.007], [-0.0, 7.13, 7.014], [1.996, 8.548, 7.024], [2.001, 9.957, 5.023], [3.995, 11.317, 1.054], [3.995, 1.488, 3.006], [5.991, 2.905, 3.019], [5.994, 4.284, 1.01], [3.993, 0.078, 5.014], [3.996, 1.484, 7.017], [5.991, 2.898, 7.024], [5.996, 4.308, 5.026], [3.998, 5.666, 1.052], [3.992, 7.139, 3.005], [5.993, 8.556, 3.024], [5.993, 9.936, 1.009], [3.996, 5.725, 5.012], [3.995, 7.132, 7.018], [5.994, 8.546, 7.025], [5.988, 9.96, 5.028], [0.001, 11.368, 9.016], [-0.0, 1.485, 11.014], [1.999, 2.897, 11.031], [1.996, 4.308, 9.028], [7.99, 11.387, 13.028], [7.99, 1.465, 15.038], [1.999, 2.841, 14.989], [1.994, 4.31, 13.035], [7.988, 5.723, 9.016], [0.003, 7.131, 11.015], [1.994, 8.549, 11.025], [1.998, 9.96, 9.028], [7.988, 5.728, 13.015], [-0.0, 7.096, 15.029], [1.996, 8.475, 14.947], [2.0, 9.972, 13.022], [3.994, 11.371, 9.015], [3.995, 1.481, 11.016], [5.991, 2.897, 11.031], [5.994, 4.306, 9.027], [3.993, 0.091, 13.03], [3.995, 1.463, 15.038], [5.99, 2.842, 14.99], [5.995, 4.309, 13.036], [3.997, 5.717, 9.018], [3.991, 7.134, 11.013], [5.993, 8.545, 11.026], [5.992, 9.961, 9.026], [3.996, 5.728, 13.016], [3.995, 7.097, 15.032], [5.994, 8.475, 14.945], [5.989, 9.973, 13.022], [7.99, 0.0, 16.946], [7.99, 1.329, 19.021], [1.997, 2.735, 19.02], [1.996, 4.19, 17.028], [7.99, -0.074, 21.017], [7.991, 1.338, 23.018], [1.998, 2.753, 23.007], [1.998, 4.164, 21.008], [7.991, -0.072, 25.016], [7.991, 1.335, 27.022], [1.998, 2.751, 27.008], [1.998, 4.162, 25.01], [7.991, -0.088, 29.014], [7.99, 1.361, 31.014], [1.998, 2.838, 31.093], [1.999, 4.151, 29.011], [7.99, 5.665, 16.96], [7.99, 6.986, 19.026], [1.998, 8.397, 19.005], [1.998, 9.842, 17.021], [7.99, 5.578, 21.019], [7.991, 6.989, 23.018], [1.998, 8.404, 23.006], [1.998, 9.812, 21.005], [7.991, 5.578, 25.016], [7.991, 6.985, 27.021], [1.999, 8.401, 27.008], [1.998, 9.812, 25.009], [7.991, 5.561, 29.012], [7.991, 7.013, 31.008], [1.998, 8.488, 31.091], [1.998, 9.802, 29.01], [3.995, 0.002, 16.95], [3.995, 1.33, 19.024], [5.993, 2.735, 19.021], [5.994, 4.191, 17.028], [3.995, -0.074, 21.018], [3.996, 1.338, 23.018], [5.993, 2.753, 23.007], [5.993, 4.164, 21.008], [3.996, -0.072, 25.016], [3.996, 1.335, 27.022], [5.994, 2.751, 27.008], [5.993, 4.162, 25.009], [3.996, -0.089, 29.012], [3.996, 1.361, 31.011], [5.993, 2.837, 31.089], [5.994, 4.152, 29.009], [3.995, 5.661, 16.958], [3.995, 6.985, 19.024], [5.992, 8.397, 19.005], [5.992, 9.842, 17.02], [3.995, 5.578, 21.018], [3.996, 6.989, 23.018], [5.993, 8.404, 23.006], [5.993, 9.812, 21.005], [3.996, 5.578, 25.016], [3.996, 6.985, 27.022], [5.994, 8.401, 27.008], [5.993, 9.812, 25.009], [3.996, 5.561, 29.013], [3.996, 7.012, 31.011], [5.993, 8.487, 31.093], [5.994, 9.802, 29.011]]}, "run_times": ["r²SCAN+rVV10 relaxation of a strained layer in VASP, 2 runs (4 to 32 atoms): 89 to 975 s each on 16 vCPUs (AMD EPYC, Intel Xeon).", "r²SCAN and HSE06 levels of a strained layer in VASP, 2 runs (4 to 32 atoms): 162 to 1,057 s each on 16 vCPUs (AMD EPYC, Intel Xeon).", "r²SCAN levels of a strained layer, without and with spin–orbit coupling, in VASP, 2 runs (4 to 32 atoms): 37 to 653 s each on 16 vCPUs (AMD EPYC, Intel Xeon).", "r²SCAN relaxation of the superlattice in VASP (128 atoms): 1,936 s on 60 vCPUs (AMD EPYC)."]}